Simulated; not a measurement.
{"series": "A film of a polar (Pca2₁) fluorite-type crystal (001), 8 cation planes thick, at the polar bulk's lattice, between W(110) electrodes, with 1/2 O removed for each outermost cation at the top face", "what_changes": "the film", "about": "These values are gathered from the members' own records, and the series may have further members that aren't given here. A pair of members is compared in the methods that have both. The methods disagree on it if two put it in opposite orders, each by more than any stated margin, and it's otherwise too close to tell if one is within that margin. Signs are counted likewise. A percentage is null where the mean size is within the margin. Agreement between methods doesn't show that they're right.", "quantities": [{"quantity": "the electron barrier at the top electrode, with the polarisation pointing towards it, with HSE06's band edges, in eV", "methods_and_checks": ["Each is a shorted, periodic stack at 0 K, relaxed in r²SCAN+rVV10 in VASP from one domain, with interfaces that the learned potential PET-MAD proposed. The other methods are single points on that structure. The electrodes are strained onto the film, by amounts and in cells that can differ between members. An alloy is one ordered arrangement. A stack with an electrode of pure Fe, Co or Ni has collinear spin, and any other has no spin, even if it's magnetic. A barrier is the distance from the Fermi level to the film's band edge, extrapolated to its outermost cations along the straight line of the electrostatic potential at its middle's atoms, whose slope is the field. In a polar (001) fluorite that line is fitted with a tail from each face, which falls to 31% a plane, so its field is the one that the middle would have without the faces' distortions. The values with HSE06's edges are r²SCAN+rVV10's, moved by HSE06's shift of the edge in the film's bulk, so for one bulk their changes are r²SCAN+rVV10's own. These ideal interfaces miss our marks against measured ones, which are rough, oxidised and full of defects. Our 52 barriers with HSE06's edges are a mean of 0.6 eV (28%) off, counting three that we couldn't calculate as wholly wrong, and their changes between electrodes 0.47 eV (94%), with 71% of signs right. In GaN the Fermi level always came out too near the valence band, by up to 1.2 eV. In our own tests, HSE06 in the whole stack differed from its edges alone by a mean of 0.15 eV, and by up to 0.7 (25%). An electrode twice as thick moved two stacks' barriers by up to 0.07 eV (3%), and Quantum ESPRESSO matched VASP's PBEsol barriers to a mean of 0.01 eV (under 1%). Faces of nearly the same energy can have very different barriers, and the search can miss a lower one. Between HfO₂, Hf₀.₅Zr₀.₅O₂ and ZrO₂ on one electrode, beyond the usual shift between those films, 30% of the barriers differed by over 0.25 eV (14% of their mean), and the worst by 2.5 eV, which can reverse the change on switching. So such a difference may come from the face that was found, and not from the film or electrode."], "members": [{"member": "HfO₂", "note": "Its cell has 79 Å², with an electrode strained by up to 2%. The film is reconstructed at the face that the polarisation points towards, which can move a barrier by several tenths of an eV.", "HSE06's edges on r²SCAN+rVV10's line-up": 1.91}, {"member": "Hf₀.₅Zr₀.₅O₂", "note": "Its cell has 79 Å², with an electrode strained by up to 2%. The film is reconstructed at the face that the polarisation points towards, which can move a barrier by several tenths of an eV.", "HSE06's edges on r²SCAN+rVV10's line-up": 1.58}, {"member": "ZrO₂", "note": "Its cell has 80 Å², with an electrode strained by up to 3%. The film is reconstructed at the face that the polarisation points towards, which can move a barrier by several tenths of an eV. It has doubts on the k-mesh.", "HSE06's edges on r²SCAN+rVV10's line-up": 1.75}]}, {"quantity": "the electron barrier at the top electrode, with the polarisation pointing towards it, in eV", "methods_and_checks": ["Each is a shorted, periodic stack at 0 K, relaxed in r²SCAN+rVV10 in VASP from one domain, with interfaces that the learned potential PET-MAD proposed. The other methods are single points on that structure. The electrodes are strained onto the film, by amounts and in cells that can differ between members. An alloy is one ordered arrangement. A stack with an electrode of pure Fe, Co or Ni has collinear spin, and any other has no spin, even if it's magnetic. A barrier is the distance from the Fermi level to the film's band edge, extrapolated to its outermost cations along the straight line of the electrostatic potential at its middle's atoms, whose slope is the field. In a polar (001) fluorite that line is fitted with a tail from each face, which falls to 31% a plane, so its field is the one that the middle would have without the faces' distortions. These ideal interfaces miss our marks against measured ones, which are rough, oxidised and full of defects. Our 52 barriers with HSE06's edges are a mean of 0.6 eV (28%) off, counting three that we couldn't calculate as wholly wrong, and their changes between electrodes 0.47 eV (94%), with 71% of signs right. In GaN the Fermi level always came out too near the valence band, by up to 1.2 eV. In our own tests, HSE06 in the whole stack differed from its edges alone by a mean of 0.15 eV, and by up to 0.7 (25%). An electrode twice as thick moved two stacks' barriers by up to 0.07 eV (3%), and Quantum ESPRESSO matched VASP's PBEsol barriers to a mean of 0.01 eV (under 1%). Faces of nearly the same energy can have very different barriers, and the search can miss a lower one. Between HfO₂, Hf₀.₅Zr₀.₅O₂ and ZrO₂ on one electrode, beyond the usual shift between those films, 30% of the barriers differed by over 0.25 eV (14% of their mean), and the worst by 2.5 eV, which can reverse the change on switching. So such a difference may come from the face that was found, and not from the film or electrode."], "members": [{"member": "HfO₂", "note": "Its cell has 79 Å², with an electrode strained by up to 2%. The film is reconstructed at the face that the polarisation points towards, which can move a barrier by several tenths of an eV.", "r²SCAN+rVV10": 1.49, "PBEsol": 1.26, "LDA": 1.18, "RPBE": 1.38, "TASK": 1.89}, {"member": "Hf₀.₅Zr₀.₅O₂", "note": "Its cell has 79 Å², with an electrode strained by up to 2%. The film is reconstructed at the face that the polarisation points towards, which can move a barrier by several tenths of an eV.", "r²SCAN+rVV10": 1.15, "PBEsol": 0.96, "LDA": 0.9, "RPBE": 1.01, "TASK": 1.41}, {"member": "ZrO₂", "note": "Its cell has 80 Å², with an electrode strained by up to 3%. The film is reconstructed at the face that the polarisation points towards, which can move a barrier by several tenths of an eV. It has doubts on the k-mesh.", "r²SCAN+rVV10": 1.34, "PBEsol": 1.11, "LDA": 1.06, "RPBE": 1.17, "TASK": 1.61}], "agreement": {"margin": 0.05, "all methods": {"on_each_member's_sign": {"agree": 3, "disagree": 0}, "on_each_pair's_order": {"agree": 3, "disagree": 0}}, "PBEsol against r²SCAN+rVV10": {"on_each_member's_sign": {"agree": 3, "disagree": 0}, "on_each_pair's_order": {"agree": 3, "disagree": 0}, "mean_difference": -0.217, "mean_absolute_difference_as_percent_of_the_mean_size": 16.3, "mean_absolute_difference_in_changes_between_members_as_percent_of_their_mean_size": 11.8}, "LDA against r²SCAN+rVV10": {"on_each_member's_sign": {"agree": 3, "disagree": 0}, "on_each_pair's_order": {"agree": 3, "disagree": 0}, "mean_difference": -0.28, "mean_absolute_difference_as_percent_of_the_mean_size": 21.1, "mean_absolute_difference_in_changes_between_members_as_percent_of_their_mean_size": 17.6}, "RPBE against r²SCAN+rVV10": {"on_each_member's_sign": {"agree": 3, "disagree": 0}, "on_each_pair's_order": {"agree": 3, "disagree": 0}, "mean_difference": -0.14, "mean_absolute_difference_as_percent_of_the_mean_size": 10.6, "mean_absolute_difference_in_changes_between_members_as_percent_of_their_mean_size": 17.6}, "TASK against r²SCAN+rVV10": {"on_each_member's_sign": {"agree": 3, "disagree": 0}, "on_each_pair's_order": {"agree": 3, "disagree": 0}, "mean_difference": 0.31, "mean_absolute_difference_as_percent_of_the_mean_size": 23.4, "mean_absolute_difference_in_changes_between_members_as_percent_of_their_mean_size": 41.2}}}, {"quantity": "the electron barrier at the top electrode, with the polarisation pointing away from it, with HSE06's band edges, in eV", "methods_and_checks": ["Each is a shorted, periodic stack at 0 K, relaxed in r²SCAN+rVV10 in VASP from one domain, with interfaces that the learned potential PET-MAD proposed. The other methods are single points on that structure. The electrodes are strained onto the film, by amounts and in cells that can differ between members. An alloy is one ordered arrangement. A stack with an electrode of pure Fe, Co or Ni has collinear spin, and any other has no spin, even if it's magnetic. A barrier is the distance from the Fermi level to the film's band edge, extrapolated to its outermost cations along the straight line of the electrostatic potential at its middle's atoms, whose slope is the field. In a polar (001) fluorite that line is fitted with a tail from each face, which falls to 31% a plane, so its field is the one that the middle would have without the faces' distortions. The values with HSE06's edges are r²SCAN+rVV10's, moved by HSE06's shift of the edge in the film's bulk, so for one bulk their changes are r²SCAN+rVV10's own. These ideal interfaces miss our marks against measured ones, which are rough, oxidised and full of defects. Our 52 barriers with HSE06's edges are a mean of 0.6 eV (28%) off, counting three that we couldn't calculate as wholly wrong, and their changes between electrodes 0.47 eV (94%), with 71% of signs right. In GaN the Fermi level always came out too near the valence band, by up to 1.2 eV. In our own tests, HSE06 in the whole stack differed from its edges alone by a mean of 0.15 eV, and by up to 0.7 (25%). An electrode twice as thick moved two stacks' barriers by up to 0.07 eV (3%), and Quantum ESPRESSO matched VASP's PBEsol barriers to a mean of 0.01 eV (under 1%). Faces of nearly the same energy can have very different barriers, and the search can miss a lower one. Between HfO₂, Hf₀.₅Zr₀.₅O₂ and ZrO₂ on one electrode, beyond the usual shift between those films, 30% of the barriers differed by over 0.25 eV (14% of their mean), and the worst by 2.5 eV, which can reverse the change on switching. So such a difference may come from the face that was found, and not from the film or electrode."], "members": [{"member": "HfO₂", "note": "Its cell has 79 Å², with an electrode strained by up to 2%. The film is reconstructed at the face that the polarisation points towards, which can move a barrier by several tenths of an eV.", "HSE06's edges on r²SCAN+rVV10's line-up": 2.28}, {"member": "Hf₀.₅Zr₀.₅O₂", "note": "Its cell has 79 Å², with an electrode strained by up to 2%. The film is reconstructed at the face that the polarisation points towards, which can move a barrier by several tenths of an eV.", "HSE06's edges on r²SCAN+rVV10's line-up": 1.97}, {"member": "ZrO₂", "note": "Its cell has 80 Å², with an electrode strained by up to 3%. The film is reconstructed at the face that the polarisation points towards, which can move a barrier by several tenths of an eV. It has doubts on the k-mesh.", "HSE06's edges on r²SCAN+rVV10's line-up": 1.79}]}, {"quantity": "the electron barrier at the top electrode, with the polarisation pointing away from it, in eV", "methods_and_checks": ["Each is a shorted, periodic stack at 0 K, relaxed in r²SCAN+rVV10 in VASP from one domain, with interfaces that the learned potential PET-MAD proposed. The other methods are single points on that structure. The electrodes are strained onto the film, by amounts and in cells that can differ between members. An alloy is one ordered arrangement. A stack with an electrode of pure Fe, Co or Ni has collinear spin, and any other has no spin, even if it's magnetic. A barrier is the distance from the Fermi level to the film's band edge, extrapolated to its outermost cations along the straight line of the electrostatic potential at its middle's atoms, whose slope is the field. In a polar (001) fluorite that line is fitted with a tail from each face, which falls to 31% a plane, so its field is the one that the middle would have without the faces' distortions. These ideal interfaces miss our marks against measured ones, which are rough, oxidised and full of defects. Our 52 barriers with HSE06's edges are a mean of 0.6 eV (28%) off, counting three that we couldn't calculate as wholly wrong, and their changes between electrodes 0.47 eV (94%), with 71% of signs right. In GaN the Fermi level always came out too near the valence band, by up to 1.2 eV. In our own tests, HSE06 in the whole stack differed from its edges alone by a mean of 0.15 eV, and by up to 0.7 (25%). An electrode twice as thick moved two stacks' barriers by up to 0.07 eV (3%), and Quantum ESPRESSO matched VASP's PBEsol barriers to a mean of 0.01 eV (under 1%). Faces of nearly the same energy can have very different barriers, and the search can miss a lower one. Between HfO₂, Hf₀.₅Zr₀.₅O₂ and ZrO₂ on one electrode, beyond the usual shift between those films, 30% of the barriers differed by over 0.25 eV (14% of their mean), and the worst by 2.5 eV, which can reverse the change on switching. So such a difference may come from the face that was found, and not from the film or electrode."], "members": [{"member": "HfO₂", "note": "Its cell has 79 Å², with an electrode strained by up to 2%. The film is reconstructed at the face that the polarisation points towards, which can move a barrier by several tenths of an eV.", "r²SCAN+rVV10": 1.85, "PBEsol": 1.58, "LDA": 1.49, "RPBE": 1.71, "TASK": 2.31}, {"member": "Hf₀.₅Zr₀.₅O₂", "note": "Its cell has 79 Å², with an electrode strained by up to 2%. The film is reconstructed at the face that the polarisation points towards, which can move a barrier by several tenths of an eV.", "r²SCAN+rVV10": 1.55, "PBEsol": 1.3, "LDA": 1.24, "RPBE": 1.37, "TASK": 1.86}, {"member": "ZrO₂", "note": "Its cell has 80 Å², with an electrode strained by up to 3%. The film is reconstructed at the face that the polarisation points towards, which can move a barrier by several tenths of an eV. It has doubts on the k-mesh.", "r²SCAN+rVV10": 1.38, "PBEsol": 1.14, "LDA": 1.09, "RPBE": 1.2, "TASK": 1.66}], "agreement": {"margin": 0.05, "all methods": {"on_each_member's_sign": {"agree": 3, "disagree": 0}, "on_each_pair's_order": {"agree": 3, "disagree": 0}}, "PBEsol against r²SCAN+rVV10": {"on_each_member's_sign": {"agree": 3, "disagree": 0}, "on_each_pair's_order": {"agree": 3, "disagree": 0}, "mean_difference": -0.253, "mean_absolute_difference_as_percent_of_the_mean_size": 15.9, "mean_absolute_difference_in_changes_between_members_as_percent_of_their_mean_size": 6.4}, "LDA against r²SCAN+rVV10": {"on_each_member's_sign": {"agree": 3, "disagree": 0}, "on_each_pair's_order": {"agree": 3, "disagree": 0}, "mean_difference": -0.32, "mean_absolute_difference_as_percent_of_the_mean_size": 20.1, "mean_absolute_difference_in_changes_between_members_as_percent_of_their_mean_size": 14.9}, "RPBE against r²SCAN+rVV10": {"on_each_member's_sign": {"agree": 3, "disagree": 0}, "on_each_pair's_order": {"agree": 3, "disagree": 0}, "mean_difference": -0.167, "mean_absolute_difference_as_percent_of_the_mean_size": 10.5, "mean_absolute_difference_in_changes_between_members_as_percent_of_their_mean_size": 8.5}, "TASK against r²SCAN+rVV10": {"on_each_member's_sign": {"agree": 3, "disagree": 0}, "on_each_pair's_order": {"agree": 3, "disagree": 0}, "mean_difference": 0.35, "mean_absolute_difference_as_percent_of_the_mean_size": 22.0, "mean_absolute_difference_in_changes_between_members_as_percent_of_their_mean_size": 38.3}}}, {"quantity": "the upward polarisation in the film's middle, as a share of the bulk's at the same strain, after relaxing from the upward state", "methods_and_checks": ["Each is a shorted, periodic stack at 0 K, relaxed in r²SCAN+rVV10 in VASP from one domain, with interfaces that the learned potential PET-MAD proposed. The other methods are single points on that structure. The electrodes are strained onto the film, by amounts and in cells that can differ between members. An alloy is one ordered arrangement. A stack with an electrode of pure Fe, Co or Ni has collinear spin, and any other has no spin, even if it's magnetic. The barriers' changes on switching also miss our mark. Eight are a mean of 0.7 eV (130%) from measured ones, which is worse than guessing no change. SrRuO₃'s screening length on BaTiO₃ is 2.1 and 3.4 times two measured ones. An electrode twice as thick moved two stacks' changes by 0.05 eV (14 and 10%). Faces of nearly the same energy can have very different barriers, and the search can miss a lower one. Between HfO₂, Hf₀.₅Zr₀.₅O₂ and ZrO₂ on one electrode, beyond the usual shift between those films, 30% of the barriers differed by over 0.25 eV (14% of their mean), and the worst by 2.5 eV, which can reverse the change on switching. So such a difference may come from the face that was found, and not from the film or electrode."], "members": [{"member": "HfO₂", "note": "Its cell has 79 Å², with an electrode strained by up to 2%. The film is reconstructed at the face that the polarisation points towards, which can move a barrier by several tenths of an eV.", "r²SCAN+rVV10": 0.95}, {"member": "Hf₀.₅Zr₀.₅O₂", "note": "Its cell has 79 Å², with an electrode strained by up to 2%. The film is reconstructed at the face that the polarisation points towards, which can move a barrier by several tenths of an eV.", "r²SCAN+rVV10": 0.94}, {"member": "ZrO₂", "note": "Its cell has 80 Å², with an electrode strained by up to 3%. The film is reconstructed at the face that the polarisation points towards, which can move a barrier by several tenths of an eV. It has doubts on the k-mesh.", "r²SCAN+rVV10": 0.95}]}, {"quantity": "the downward polarisation in the film's middle, as a share of the bulk's at the same strain, after relaxing from the downward state", "methods_and_checks": ["Each is a shorted, periodic stack at 0 K, relaxed in r²SCAN+rVV10 in VASP from one domain, with interfaces that the learned potential PET-MAD proposed. The other methods are single points on that structure. The electrodes are strained onto the film, by amounts and in cells that can differ between members. An alloy is one ordered arrangement. A stack with an electrode of pure Fe, Co or Ni has collinear spin, and any other has no spin, even if it's magnetic. The barriers' changes on switching also miss our mark. Eight are a mean of 0.7 eV (130%) from measured ones, which is worse than guessing no change. SrRuO₃'s screening length on BaTiO₃ is 2.1 and 3.4 times two measured ones. An electrode twice as thick moved two stacks' changes by 0.05 eV (14 and 10%). Faces of nearly the same energy can have very different barriers, and the search can miss a lower one. Between HfO₂, Hf₀.₅Zr₀.₅O₂ and ZrO₂ on one electrode, beyond the usual shift between those films, 30% of the barriers differed by over 0.25 eV (14% of their mean), and the worst by 2.5 eV, which can reverse the change on switching. So such a difference may come from the face that was found, and not from the film or electrode."], "members": [{"member": "HfO₂", "note": "Its cell has 79 Å², with an electrode strained by up to 2%. The film is reconstructed at the face that the polarisation points towards, which can move a barrier by several tenths of an eV.", "r²SCAN+rVV10": 1.07}, {"member": "Hf₀.₅Zr₀.₅O₂", "note": "Its cell has 79 Å², with an electrode strained by up to 2%. The film is reconstructed at the face that the polarisation points towards, which can move a barrier by several tenths of an eV.", "r²SCAN+rVV10": 1.07}, {"member": "ZrO₂", "note": "Its cell has 80 Å², with an electrode strained by up to 3%. The film is reconstructed at the face that the polarisation points towards, which can move a barrier by several tenths of an eV. It has doubts on the k-mesh.", "r²SCAN+rVV10": 1.09}]}, {"quantity": "the top electrode's electron barrier with the polarisation pointing away from it, less that with it pointing towards it, in eV", "methods_and_checks": ["Each is a shorted, periodic stack at 0 K, relaxed in r²SCAN+rVV10 in VASP from one domain, with interfaces that the learned potential PET-MAD proposed. The other methods are single points on that structure. The electrodes are strained onto the film, by amounts and in cells that can differ between members. An alloy is one ordered arrangement. A stack with an electrode of pure Fe, Co or Ni has collinear spin, and any other has no spin, even if it's magnetic. A barrier is the distance from the Fermi level to the film's band edge, extrapolated to its outermost cations along the straight line of the electrostatic potential at its middle's atoms, whose slope is the field. In a polar (001) fluorite that line is fitted with a tail from each face, which falls to 31% a plane, so its field is the one that the middle would have without the faces' distortions. A cubic electrode on a perovskite starts from one registry in both polarities, and otherwise each polarity has its own lowest interfaces. A change in their bonding can outweigh the imperfect screening, and reverse the sign. The barriers' changes on switching also miss our mark. Eight are a mean of 0.7 eV (130%) from measured ones, which is worse than guessing no change. SrRuO₃'s screening length on BaTiO₃ is 2.1 and 3.4 times two measured ones. An electrode twice as thick moved two stacks' changes by 0.05 eV (14 and 10%). Faces of nearly the same energy can have very different barriers, and the search can miss a lower one. Between HfO₂, Hf₀.₅Zr₀.₅O₂ and ZrO₂ on one electrode, beyond the usual shift between those films, 30% of the barriers differed by over 0.25 eV (14% of their mean), and the worst by 2.5 eV, which can reverse the change on switching. So such a difference may come from the face that was found, and not from the film or electrode."], "members": [{"member": "HfO₂", "note": "Its cell has 79 Å², with an electrode strained by up to 2%. The film is reconstructed at the face that the polarisation points towards, which can move a barrier by several tenths of an eV.", "r²SCAN+rVV10": 0.36, "PBEsol": 0.32, "LDA": 0.31, "RPBE": 0.33, "TASK": 0.42}, {"member": "Hf₀.₅Zr₀.₅O₂", "note": "Its cell has 79 Å², with an electrode strained by up to 2%. The film is reconstructed at the face that the polarisation points towards, which can move a barrier by several tenths of an eV.", "r²SCAN+rVV10": 0.39, "PBEsol": 0.34, "LDA": 0.34, "RPBE": 0.36, "TASK": 0.46}, {"member": "ZrO₂", "note": "Its cell has 80 Å², with an electrode strained by up to 3%. The film is reconstructed at the face that the polarisation points towards, which can move a barrier by several tenths of an eV. It has doubts on the k-mesh.", "r²SCAN+rVV10": 0.04, "PBEsol": 0.03, "LDA": 0.03, "RPBE": 0.03, "TASK": 0.05}], "agreement": {"margin": 0.05, "all methods": {"on_each_member's_sign": {"agree": 2, "disagree": 0, "too_close_to_tell": 1}, "on_each_pair's_order": {"agree": 2, "disagree": 0, "too_close_to_tell": 1}}, "PBEsol against r²SCAN+rVV10": {"on_each_member's_sign": {"agree": 2, "disagree": 0, "too_close_to_tell": 1}, "on_each_pair's_order": {"agree": 2, "disagree": 0, "too_close_to_tell": 1}, "mean_difference": -0.0333, "mean_absolute_difference_as_percent_of_the_mean_size": 12.7, "mean_absolute_difference_in_changes_between_members_as_percent_of_their_mean_size": 11.4}, "LDA against r²SCAN+rVV10": {"on_each_member's_sign": {"agree": 2, "disagree": 0, "too_close_to_tell": 1}, "on_each_pair's_order": {"agree": 2, "disagree": 0, "too_close_to_tell": 1}, "mean_difference": -0.0367, "mean_absolute_difference_as_percent_of_the_mean_size": 13.9, "mean_absolute_difference_in_changes_between_members_as_percent_of_their_mean_size": 11.4}, "RPBE against r²SCAN+rVV10": {"on_each_member's_sign": {"agree": 2, "disagree": 0, "too_close_to_tell": 1}, "on_each_pair's_order": {"agree": 2, "disagree": 0, "too_close_to_tell": 1}, "mean_difference": -0.0233, "mean_absolute_difference_as_percent_of_the_mean_size": 8.9, "mean_absolute_difference_in_changes_between_members_as_percent_of_their_mean_size": 5.7}, "TASK against r²SCAN+rVV10": {"on_each_member's_sign": {"agree": 2, "disagree": 0, "too_close_to_tell": 1}, "on_each_pair's_order": {"agree": 2, "disagree": 0, "too_close_to_tell": 1}, "mean_difference": 0.0467, "mean_absolute_difference_as_percent_of_the_mean_size": 17.7, "mean_absolute_difference_in_changes_between_members_as_percent_of_their_mean_size": 17.1}}}, {"quantity": "the top electrode's effective screening length, in Å", "methods_and_checks": ["Each is a shorted, periodic stack at 0 K, relaxed in r²SCAN+rVV10 in VASP from one domain, with interfaces that the learned potential PET-MAD proposed. The other methods are single points on that structure. The electrodes are strained onto the film, by amounts and in cells that can differ between members. An alloy is one ordered arrangement. A stack with an electrode of pure Fe, Co or Ni has collinear spin, and any other has no spin, even if it's magnetic. A barrier is the distance from the Fermi level to the film's band edge, extrapolated to its outermost cations along the straight line of the electrostatic potential at its middle's atoms, whose slope is the field. In a polar (001) fluorite that line is fitted with a tail from each face, which falls to 31% a plane, so its field is the one that the middle would have without the faces' distortions. The effective screening length is ε₀ times the barrier's change on switching, over the displacement field's. A cubic electrode on a perovskite starts from one registry in both polarities, and otherwise each polarity has its own lowest interfaces. A change in their bonding can outweigh the imperfect screening, and reverse the sign. The barriers' changes on switching also miss our mark. Eight are a mean of 0.7 eV (130%) from measured ones, which is worse than guessing no change. SrRuO₃'s screening length on BaTiO₃ is 2.1 and 3.4 times two measured ones. An electrode twice as thick moved two stacks' changes by 0.05 eV (14 and 10%). Faces of nearly the same energy can have very different barriers, and the search can miss a lower one. Between HfO₂, Hf₀.₅Zr₀.₅O₂ and ZrO₂ on one electrode, beyond the usual shift between those films, 30% of the barriers differed by over 0.25 eV (14% of their mean), and the worst by 2.5 eV, which can reverse the change on switching. So such a difference may come from the face that was found, and not from the film or electrode."], "members": [{"member": "HfO₂", "note": "Its cell has 79 Å², with an electrode strained by up to 2%. The film is reconstructed at the face that the polarisation points towards, which can move a barrier by several tenths of an eV.", "r²SCAN+rVV10": 0.029}, {"member": "Hf₀.₅Zr₀.₅O₂", "note": "Its cell has 79 Å², with an electrode strained by up to 2%. The film is reconstructed at the face that the polarisation points towards, which can move a barrier by several tenths of an eV.", "r²SCAN+rVV10": 0.032}, {"member": "ZrO₂", "note": "Its cell has 80 Å², with an electrode strained by up to 3%. The film is reconstructed at the face that the polarisation points towards, which can move a barrier by several tenths of an eV. It has doubts on the k-mesh.", "r²SCAN+rVV10": 0.003}]}, {"quantity": "the built-in voltage, as the top's electron barrier less the bottom's at no displacement field, in V", "methods_and_checks": ["Each is a shorted, periodic stack at 0 K, relaxed in r²SCAN+rVV10 in VASP from one domain, with interfaces that the learned potential PET-MAD proposed. The other methods are single points on that structure. The electrodes are strained onto the film, by amounts and in cells that can differ between members. An alloy is one ordered arrangement. A stack with an electrode of pure Fe, Co or Ni has collinear spin, and any other has no spin, even if it's magnetic. A barrier is the distance from the Fermi level to the film's band edge, extrapolated to its outermost cations along the straight line of the electrostatic potential at its middle's atoms, whose slope is the field. In a polar (001) fluorite that line is fitted with a tail from each face, which falls to 31% a plane, so its field is the one that the middle would have without the faces' distortions. The four built-in voltages that we checked against measurements were a mean of 1.3 V (about 190%) off, and two had the wrong sign. Faces of nearly the same energy can have very different barriers, and the search can miss a lower one. Between HfO₂, Hf₀.₅Zr₀.₅O₂ and ZrO₂ on one electrode, beyond the usual shift between those films, 30% of the barriers differed by over 0.25 eV (14% of their mean), and the worst by 2.5 eV, which can reverse the change on switching. So such a difference may come from the face that was found, and not from the film or electrode."], "members": [{"member": "HfO₂", "note": "Its cell has 79 Å², with an electrode strained by up to 2%. The film is reconstructed at the face that the polarisation points towards, which can move a barrier by several tenths of an eV.", "r²SCAN+rVV10": -0.39, "PBEsol": -0.35, "LDA": -0.35, "RPBE": -0.36, "TASK": -0.44}, {"member": "Hf₀.₅Zr₀.₅O₂", "note": "Its cell has 79 Å², with an electrode strained by up to 2%. The film is reconstructed at the face that the polarisation points towards, which can move a barrier by several tenths of an eV.", "r²SCAN+rVV10": -0.41, "PBEsol": -0.35, "LDA": -0.37, "RPBE": -0.38, "TASK": -0.46}, {"member": "ZrO₂", "note": "Its cell has 80 Å², with an electrode strained by up to 3%. The film is reconstructed at the face that the polarisation points towards, which can move a barrier by several tenths of an eV. It has doubts on the k-mesh.", "r²SCAN+rVV10": -0.34, "PBEsol": -0.3, "LDA": -0.31, "RPBE": -0.31, "TASK": -0.37}], "agreement": {"margin": 0.05, "all methods": {"on_each_member's_sign": {"agree": 3, "disagree": 0}, "on_each_pair's_order": {"agree": 0, "disagree": 0, "too_close_to_tell": 3}}, "PBEsol against r²SCAN+rVV10": {"on_each_member's_sign": {"agree": 3, "disagree": 0}, "on_each_pair's_order": {"agree": 0, "disagree": 0, "too_close_to_tell": 3}, "mean_difference": 0.0467, "mean_absolute_difference_as_percent_of_the_mean_size": 12.3, "mean_absolute_difference_in_changes_between_members_as_percent_of_their_mean_size": null}, "LDA against r²SCAN+rVV10": {"on_each_member's_sign": {"agree": 3, "disagree": 0}, "on_each_pair's_order": {"agree": 1, "disagree": 0, "too_close_to_tell": 2}, "mean_difference": 0.0367, "mean_absolute_difference_as_percent_of_the_mean_size": 9.6, "mean_absolute_difference_in_changes_between_members_as_percent_of_their_mean_size": null}, "RPBE against r²SCAN+rVV10": {"on_each_member's_sign": {"agree": 3, "disagree": 0}, "on_each_pair's_order": {"agree": 1, "disagree": 0, "too_close_to_tell": 2}, "mean_difference": 0.03, "mean_absolute_difference_as_percent_of_the_mean_size": 7.9, "mean_absolute_difference_in_changes_between_members_as_percent_of_their_mean_size": null}, "TASK against r²SCAN+rVV10": {"on_each_member's_sign": {"agree": 3, "disagree": 0}, "on_each_pair's_order": {"agree": 1, "disagree": 0, "too_close_to_tell": 2}, "mean_difference": -0.0433, "mean_absolute_difference_as_percent_of_the_mean_size": 11.4, "mean_absolute_difference_in_changes_between_members_as_percent_of_their_mean_size": null}}}, {"quantity": "the energy polarised upwards less downwards, in J/m²", "methods_and_checks": ["Each is a shorted, periodic stack at 0 K, relaxed in r²SCAN+rVV10 in VASP from one domain, with interfaces that the learned potential PET-MAD proposed. The other methods are single points on that structure. The electrodes are strained onto the film, by amounts and in cells that can differ between members. An alloy is one ordered arrangement. A stack with an electrode of pure Fe, Co or Ni has collinear spin, and any other has no spin, even if it's magnetic. These energies have no measured values to be checked against. Faces of nearly the same energy can have very different barriers, and the search can miss a lower one. Between HfO₂, Hf₀.₅Zr₀.₅O₂ and ZrO₂ on one electrode, beyond the usual shift between those films, 30% of the barriers differed by over 0.25 eV (14% of their mean), and the worst by 2.5 eV, which can reverse the change on switching. So such a difference may come from the face that was found, and not from the film or electrode."], "members": [{"member": "HfO₂", "note": "Its cell has 79 Å², with an electrode strained by up to 2%. The film is reconstructed at the face that the polarisation points towards, which can move a barrier by several tenths of an eV.", "r²SCAN+rVV10": 0.25, "PBEsol": 0.21, "LDA": 0.19, "RPBE": 0.29}, {"member": "Hf₀.₅Zr₀.₅O₂", "note": "Its cell has 79 Å², with an electrode strained by up to 2%. The film is reconstructed at the face that the polarisation points towards, which can move a barrier by several tenths of an eV.", "r²SCAN+rVV10": 0.22, "PBEsol": 0.19, "LDA": 0.17, "RPBE": 0.26}, {"member": "ZrO₂", "note": "Its cell has 80 Å², with an electrode strained by up to 3%. The film is reconstructed at the face that the polarisation points towards, which can move a barrier by several tenths of an eV. It has doubts on the k-mesh.", "r²SCAN+rVV10": 0.21, "PBEsol": 0.19, "LDA": 0.18, "RPBE": 0.22}], "agreement": {"margin": 0.03, "all methods": {"on_each_member's_sign": {"agree": 3, "disagree": 0}, "on_each_pair's_order": {"agree": 0, "disagree": 0, "too_close_to_tell": 3}}, "PBEsol against r²SCAN+rVV10": {"on_each_member's_sign": {"agree": 3, "disagree": 0}, "on_each_pair's_order": {"agree": 0, "disagree": 0, "too_close_to_tell": 3}, "mean_difference": -0.03, "mean_absolute_difference_as_percent_of_the_mean_size": 13.2, "mean_absolute_difference_in_changes_between_members_as_percent_of_their_mean_size": null}, "LDA against r²SCAN+rVV10": {"on_each_member's_sign": {"agree": 3, "disagree": 0}, "on_each_pair's_order": {"agree": 0, "disagree": 0, "too_close_to_tell": 3}, "mean_difference": -0.0467, "mean_absolute_difference_as_percent_of_the_mean_size": 20.6, "mean_absolute_difference_in_changes_between_members_as_percent_of_their_mean_size": null}, "RPBE against r²SCAN+rVV10": {"on_each_member's_sign": {"agree": 3, "disagree": 0}, "on_each_pair's_order": {"agree": 1, "disagree": 0, "too_close_to_tell": 2}, "mean_difference": 0.03, "mean_absolute_difference_as_percent_of_the_mean_size": 13.2, "mean_absolute_difference_in_changes_between_members_as_percent_of_their_mean_size": null}}}, {"quantity": "the energy of the change, with the film polarised upwards, in eV for each atom or OH added, removed or replaced, against the gases' molecules", "methods_and_checks": ["Each is a shorted, periodic stack at 0 K, relaxed in r²SCAN+rVV10 in VASP from one domain, with interfaces that the learned potential PET-MAD proposed. The other methods are single points on that structure. The electrodes are strained onto the film, by amounts and in cells that can differ between members. An alloy is one ordered arrangement. A stack with an electrode of pure Fe, Co or Ni has collinear spin, and any other has no spin, even if it's magnetic. These energies have no measured values to be checked against. Faces of nearly the same energy can have very different barriers, and the search can miss a lower one. Between HfO₂, Hf₀.₅Zr₀.₅O₂ and ZrO₂ on one electrode, beyond the usual shift between those films, 30% of the barriers differed by over 0.25 eV (14% of their mean), and the worst by 2.5 eV, which can reverse the change on switching. So such a difference may come from the face that was found, and not from the film or electrode."], "members": [{"member": "HfO₂", "note": "Its cell has 79 Å², with an electrode strained by up to 2%. The film is reconstructed at the face that the polarisation points towards, which can move a barrier by several tenths of an eV.", "r²SCAN+rVV10": 4.86, "PBEsol": 4.53, "LDA": 4.99, "RPBE": 4.03}, {"member": "Hf₀.₅Zr₀.₅O₂", "note": "Its cell has 79 Å², with an electrode strained by up to 2%. The film is reconstructed at the face that the polarisation points towards, which can move a barrier by several tenths of an eV.", "r²SCAN+rVV10": 4.84, "PBEsol": 4.52, "LDA": 4.97, "RPBE": 4.02}, {"member": "ZrO₂", "note": "Its cell has 80 Å², with an electrode strained by up to 3%. The film is reconstructed at the face that the polarisation points towards, which can move a barrier by several tenths of an eV. It has doubts on the k-mesh.", "r²SCAN+rVV10": 4.72, "PBEsol": 4.43, "LDA": 4.89, "RPBE": 3.88}], "agreement": {"margin": 0.05, "all methods": {"on_each_member's_sign": {"agree": 3, "disagree": 0}, "on_each_pair's_order": {"agree": 2, "disagree": 0, "too_close_to_tell": 1}}, "PBEsol against r²SCAN+rVV10": {"on_each_member's_sign": {"agree": 3, "disagree": 0}, "on_each_pair's_order": {"agree": 2, "disagree": 0, "too_close_to_tell": 1}, "mean_difference": -0.313, "mean_absolute_difference_as_percent_of_the_mean_size": 6.5, "mean_absolute_difference_in_changes_between_members_as_percent_of_their_mean_size": 28.6}, "LDA against r²SCAN+rVV10": {"on_each_member's_sign": {"agree": 3, "disagree": 0}, "on_each_pair's_order": {"agree": 2, "disagree": 0, "too_close_to_tell": 1}, "mean_difference": 0.143, "mean_absolute_difference_as_percent_of_the_mean_size": 3.0, "mean_absolute_difference_in_changes_between_members_as_percent_of_their_mean_size": 28.6}, "RPBE against r²SCAN+rVV10": {"on_each_member's_sign": {"agree": 3, "disagree": 0}, "on_each_pair's_order": {"agree": 2, "disagree": 0, "too_close_to_tell": 1}, "mean_difference": -0.83, "mean_absolute_difference_as_percent_of_the_mean_size": 17.3, "mean_absolute_difference_in_changes_between_members_as_percent_of_their_mean_size": 14.3}}}, {"quantity": "the energy of the change, with the film polarised downwards, in eV for each atom or OH added, removed or replaced, against the gases' molecules", "methods_and_checks": ["Each is a shorted, periodic stack at 0 K, relaxed in r²SCAN+rVV10 in VASP from one domain, with interfaces that the learned potential PET-MAD proposed. The other methods are single points on that structure. The electrodes are strained onto the film, by amounts and in cells that can differ between members. An alloy is one ordered arrangement. A stack with an electrode of pure Fe, Co or Ni has collinear spin, and any other has no spin, even if it's magnetic. These energies have no measured values to be checked against. Faces of nearly the same energy can have very different barriers, and the search can miss a lower one. Between HfO₂, Hf₀.₅Zr₀.₅O₂ and ZrO₂ on one electrode, beyond the usual shift between those films, 30% of the barriers differed by over 0.25 eV (14% of their mean), and the worst by 2.5 eV, which can reverse the change on switching. So such a difference may come from the face that was found, and not from the film or electrode."], "members": [{"member": "HfO₂", "note": "Its cell has 79 Å², with an electrode strained by up to 2%. The film is reconstructed at the face that the polarisation points towards, which can move a barrier by several tenths of an eV.", "r²SCAN+rVV10": 4.44, "PBEsol": 4.19, "LDA": 4.67, "RPBE": 3.56}, {"member": "Hf₀.₅Zr₀.₅O₂", "note": "Its cell has 79 Å², with an electrode strained by up to 2%. The film is reconstructed at the face that the polarisation points towards, which can move a barrier by several tenths of an eV.", "r²SCAN+rVV10": 4.48, "PBEsol": 4.22, "LDA": 4.69, "RPBE": 3.59}, {"member": "ZrO₂", "note": "Its cell has 80 Å², with an electrode strained by up to 3%. The film is reconstructed at the face that the polarisation points towards, which can move a barrier by several tenths of an eV. It has doubts on the k-mesh.", "r²SCAN+rVV10": 4.38, "PBEsol": 4.12, "LDA": 4.6, "RPBE": 3.51}], "agreement": {"margin": 0.05, "all methods": {"on_each_member's_sign": {"agree": 3, "disagree": 0}, "on_each_pair's_order": {"agree": 1, "disagree": 0, "too_close_to_tell": 2}}, "PBEsol against r²SCAN+rVV10": {"on_each_member's_sign": {"agree": 3, "disagree": 0}, "on_each_pair's_order": {"agree": 2, "disagree": 0, "too_close_to_tell": 1}, "mean_difference": -0.257, "mean_absolute_difference_as_percent_of_the_mean_size": 5.8, "mean_absolute_difference_in_changes_between_members_as_percent_of_their_mean_size": 10.0}, "LDA against r²SCAN+rVV10": {"on_each_member's_sign": {"agree": 3, "disagree": 0}, "on_each_pair's_order": {"agree": 2, "disagree": 0, "too_close_to_tell": 1}, "mean_difference": 0.22, "mean_absolute_difference_as_percent_of_the_mean_size": 5.0, "mean_absolute_difference_in_changes_between_members_as_percent_of_their_mean_size": 20.0}, "RPBE against r²SCAN+rVV10": {"on_each_member's_sign": {"agree": 3, "disagree": 0}, "on_each_pair's_order": {"agree": 1, "disagree": 0, "too_close_to_tell": 2}, "mean_difference": -0.88, "mean_absolute_difference_as_percent_of_the_mean_size": 19.8, "mean_absolute_difference_in_changes_between_members_as_percent_of_their_mean_size": 20.0}}}]}